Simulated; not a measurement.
{"formula": "SrBiO2Br", "space_group": "Cmcm", "property": "doping limits", "method": {"name": "r²SCAN supercells of the charged native defects, at one k-point, corrected for their size, and set against HSE06's band edges", "program": "VASP 6.6.1, with our DFT code for the band edges and the permittivity, and pydefect 0.10.1 for the correction", "known_error": "Where two crystals' limits differed by 0.75 eV or more, the one with the lower value had reached the higher measured carrier density in 26 of 26 p-type pairs, mostly against three oxides, and 36 of 47 n-type ones, and in wide gaps the limits can be too hopeful by 0.7 eV or more."}, "notes": ["The limits are from vacancies of Sr, Bi, O and Br; interstitial Sr, Bi, O and Br; the antisites O on Sr, O on Bi, Br on O, Br on Sr, Br on Bi, Sr on O, Sr on Br, Bi on O, Bi on Br, Bi on Sr, O on Br and Sr on Bi. Net charges are in brackets, with any spin. With its electrons paired, each is taken at its usual charges, or, if it has none, at growing charges of both signs, up to one that is too great for it, and beyond 4 only as far as its ions' full charges lead. Unpaired electrons are tried where one of those states has a level for them. A listed state needn't be the defect's stable one anywhere in the gap, and at a high charge may include carriers that the host traps beside it. The supercell has 60 atoms, and its images lie 11.3 Å apart. There, at one mean-value k-point, away from Γ, VASP relaxed 142 defect structures with PBEsol, and then, with r²SCAN, each defect's best at each charge that it held. A relaxation stops, often at its first step in the second functional, once it is predicted to gain under 4 meV more in the first or 8 meV in the second, and that gain is counted. One that runs out of steps may have up to 50 meV left. The size correction (after Kumagai and Oba) uses a static permittivity of 9.1 to 16.6 by axis.", "A limit is the Fermi level at which the first of these native defects costs nothing, and says nothing of whether a dopant dissolves or is shallow. The growth may be as rich in Br as the element is at 0 K, and isn't limited by the hot gas.", "The remaining notes are on the crystal's structure and ground state.", "With spin–orbit coupling a gap in r²SCAN is usually too narrow, so it needn't be nearer the real one than the gap without."], "caution": "Some of these results are doubtful; see the notes after them.", "structure": {"cell": {"a": 5.8, "b": 12.925, "c": 5.674}, "sites": [["Sr", "4c", 0, 0.1029, 0.25], ["Bi", "4c", 0, 0.4217, 0.25], ["O", "8e", 0.268, 0, 0], ["Br", "4c", 0, 0.7555, 0.25]], "relaxed_in": "r²SCAN", "starting_structure": "a measured one from the Crystallography Open Database"}, "values": {"host_band_gap_eV": 4.25, "p_type_limit_above_valence_band_eV": 0.54, "n_type_limit_below_conduction_band_eV": 0.82, "growth_for_these_limits": "the best for each doping"}, "ground_state": {"method": "r²SCAN", "program": "our DFT code", "energy_above_hull_meV_per_atom": 0, "magnetic_order": "none"}, "notes_on_the_results": {"notes": ["Aligned by the mean electrostatic potential, HSE06's valence-band top lies 0.45 eV below r²SCAN's, and its conduction-band bottom 0.17 eV above r²SCAN's, whose gap is 3.63 eV with the supercell's settings. These values leave out spin–orbit coupling, which narrows the ground state's gap by 0.23 eV. The chemical potentials are bounded by the crystal's competing phases, calculated in our DFT code with r²SCAN at 0 K, and by O₂ at 1000 K and 1 bar, with free energies from CODATA and the NIST-JANAF tables. Any lower form of its own formula is ignored.", "p-type limit: 0.54 eV, counted from the valence-band top into the gap. With the Fermi level there, the O vacancy (2+) and Bi on Sr (+) cost nothing. This is in the growth that favours p-type doping most, with chemical potentials, counted from the elements at 0 K, of −4.88 eV for Sr, −2.17 eV for Bi, −1.10 eV for O and −1.46 eV for Br, in equilibrium with O₂ gas at 1000 K and 1 bar and solid Sr₃BiO₃Br₃ (structure by analogy).", "In that growth, with the Fermi level at the valence-band top, the formation energies, in the order in which the donors would pin it, are −1.09 eV for the O vacancy (2+), −0.54 eV for Bi on Sr (+), −0.54 eV for the Br vacancy (+), 0.71 eV for Sr on Br (3+), 1.19 eV for Bi on Br (4+), 1.22 eV for Sr on O (4+), 1.64 eV for Bi on O (5+), 1.61 eV for interstitial Bi (3+), 2.35 eV for Bi on O (4+, spin 1/2), 1.84 eV for Bi on Br (3+, spin 1/2), 1.35 eV for interstitial Sr (2+), 2.64 eV for Sr on O (3+, spin 1/2), 0.99 eV for the O vacancy (+, spin 1/2), 3.48 eV for Br on Sr (3+), 3.57 eV for Bi on O (3+), 2.85 eV for Br on Bi (2+), 3.08 eV for Sr on Br (2+, spin 1/2), 3.62 eV for Bi on Br (2+), 1.82 eV for Br on O (+), 3.72 eV for Br on Sr (2+, spin 1/2), 3.73 eV for interstitial Bi (2+, spin 1/2), 3.82 eV for Sr on O (2+), 4.99 eV for Bi on O (2+, spin 1/2), 2.85 eV for interstitial Br (+), 3.30 eV for Br on Bi (+, spin 1/2), 3.93 eV for Br on Sr (+), 4.39 eV for Bi on Br (+, spin 1/2), 4.62 eV for O on Sr (+, spin 1/2), 4.88 eV for interstitial Sr (+, spin 1/2), 6.09 eV for O on Bi (+), 6.13 eV for Sr on Br (+), 6.51 eV for Sr on O (+, spin 1/2) and 7.19 eV for Bi on O (+). Around the O vacancy (2+), its 2 nearest Bi (at first 2.20 Å away) move about 0.25 Å outwards, and its 2 nearest Sr (at first 2.49 Å away) move about 0.25 Å outwards.", "n-type limit: 0.82 eV, counted from the conduction-band bottom into the gap. With the Fermi level there, the Sr vacancy (2−) and Sr on Bi (−) cost nothing. This is in the growth that favours n-type doping most, with chemical potentials, counted from the elements at 0 K, of −4.13 eV for Sr, 0.00 eV for Bi, −2.51 eV for O and −1.57 eV for Br, in equilibrium with elemental Bi and solid SrBr₂ from the Materials Project.", "In that growth, with the Fermi level at the conduction-band bottom, the formation energies, in the order in which the acceptors would pin it, are −1.63 eV for the Sr vacancy (2−), −0.82 eV for Sr on Bi (−), −1.16 eV for Br on Sr (3−), −1.06 eV for the Bi vacancy (3−), −0.58 eV for interstitial O (2−), −1.00 eV for O on Sr (4−), −0.39 eV for Bi on Br (2−), −0.72 eV for Br on Bi (4−), 0.38 eV for Bi on Br (3−, spin 1/2), 0.46 eV for O on Sr (3−, spin 1/2), 1.01 eV for O on Bi (5−), 1.33 eV for Bi on Br (4−), 1.60 eV for O on Bi (4−, spin 1/2), 1.23 eV for Br on Bi (3−, spin 1/2), 1.06 eV for Br on Sr (2−, spin 1/2), 1.32 eV for the Bi vacancy (2−, spin 1/2), 2.32 eV for O on Bi (3−), 0.80 eV for interstitial Br (−), 0.80 eV for O on Br (−), 2.10 eV for the Br vacancy (2−, spin 1/2), 1.11 eV for Bi on Br (−, spin 1/2), 2.28 eV for O on Sr (2−), 3.44 eV for Bi on O (3−), 1.41 eV for interstitial O (−, spin 1/2), 2.89 eV for Br on Bi (2−), 7.41 eV for Sr on Br (4−, spin 1/2), 3.94 eV for O on Bi (2−, spin 1/2), 4.11 eV for Bi on O (2−, spin 1/2), 2.12 eV for the Br vacancy (−), 2.18 eV for the Sr vacancy (−, spin 1/2), 7.38 eV for Sr on Br (3−, spin 1), 3.17 eV for Br on Sr (−), 7.47 eV for Sr on Br (2−, spin 1/2), 4.06 eV for Bi on O (−), 4.86 eV for Br on Bi (−, spin 1/2), 5.97 eV for O on Bi (−), 6.12 eV for O on Sr (−, spin 1/2) and 8.28 eV for Sr on Br (−, spin 1). Where a defect costs more at a greater charge, by these energies it never takes that charge with the Fermi level in the gap. For Sr on O (2−) and Sr on O (4−) there is only a rough estimate from PBEsol, by which each would pin the Fermi level later. Around the Sr vacancy (2−), its 4 nearest O (at first 2.49 Å away) move about 0.2 Å outwards.", "HSE06 often falls short in a gap this wide. DD-RSH-CAM, a hybrid whose exact exchange follows the crystal's screening in r²SCAN, puts the band edges 5.3 eV apart, by our DFT code and without spin–orbit coupling. In oxides that is often 0.5 eV or more too wide. With its edges in place of HSE06's, the same defects would give a p-type limit of 1.16 eV and an n-type limit of 1.21 eV. In our tests on four oxides and nitrides, published n-type limits lay within about 0.2 eV of DD-RSH-CAM's, and three p-type ones between the two hybrids'.", "Interstitial Bi (5+), interstitial Bi (4+), O on Sr (2+), O on Bi (3+), O on Bi (2+), Br on Bi (4+), Br on Bi (3+), Bi on Sr (3+) and Bi on Sr (2+) are left out, since each doesn't hold that charge here, and takes electrons from the valence band or from distant atoms. Whether a defect holds a charge was tested only in PBEsol or r²SCAN, so a state that is left out might be held with the Fermi level between r²SCAN's band edge and HSE06's. A hole or an electron in a wide orbital that is made of a band's own states is taken to move with that band's edge from r²SCAN to HSE06. The formation energies above include that change, which is 0.90 eV for O on Bi (+), 0.45 eV for the Sr vacancy (−, spin 1/2), 0.45 eV for O on Sr (−, spin 1/2), 0.34 eV for Bi on Br (4−) and 0.17 eV for Bi on Br (3−, spin 1/2).", "The remaining notes are on the crystal's structure and ground state.", "Without spin–orbit coupling, a wide gap in r²SCAN of an oxide of Bi is typically within about 10% of the measured edge of absorption."]}, "run_times": {"this_property": ["Our DFT code, r²SCAN single point (10 atoms, 48 k-points): 7 s on 4 vCPUs (AMD EPYC).", "Our DFT code, HSE06 single point with band energies (10 atoms, 36 k-points, bands at 2 k-points): 43 s on 16 vCPUs (Intel Xeon).", "Our DFT code, r²SCAN single point with band energies (10 atoms, 90 k-points, bands at 4 k-points): 9 s on 4 vCPUs (Intel Xeon).", "Our DFT code, r²SCAN DFPT Γ-point phonons, permittivity and Born charges with their ground state (10 atoms, 48 k-points, further k-points of its own for the field's response): 22 s on 16 vCPUs (AMD EPYC).", "pydefect, finite-size charge corrections, 218 runs: 1 to 3 s each on 4 vCPUs, summing to 7.8 min.", "Our DFT code, r²SCAN DFPT permittivity and Born charges with their ground state (10 atoms, 48 k-points, further k-points of its own for the field's response): 11 s on 16 vCPUs (AMD EPYC).", "Our DFT code, RPA@r²SCAN dielectric matrix at one q-point with its ground state (10 atoms, 4 k-points, 887 empty bands, 150 eV screening cutoff): 32 s on 16 vCPUs (Intel Xeon).", "Our DFT code, DD-RSH-CAM single point (10 atoms, 36 k-points): 38 s on 16 vCPUs (Intel Xeon).", "Our DFT code, DD-RSH-CAM's screened stand-in single point with band energies (10 atoms, 36 k-points, bands at 2 k-points): 49 s on 16 vCPUs (Intel Xeon).", "Its runs, timed or not, include those on the perfect crystal, and any on an element, but not those behind its hull of competing phases."]}}